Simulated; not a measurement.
{"series": "A free film of polar orthorhombic (Pca2₁) Hf0.5Zr0.5O2 with (011) faces, 8 layers of cations thick, at its crystal's own lattice, with 2 × (H2O taken up) on each face of the cell", "what_changes": "what cancels the polarisation's bound charge", "about": "These values are gathered from the members' own records, and the series may have further members that aren't given here. A pair of members is compared in the methods that have both. The methods disagree on it if two put it in opposite orders, each by more than any stated margin, and it's otherwise too close to tell if one is within that margin. Signs are counted likewise. A percentage is null where the mean size is within the margin. Agreement between methods doesn't show that they're right.", "quantities": [{"quantity": "the film's energy over the compound's usual crystal, against free H2O at 0 K, in meV per cation", "methods_and_checks": [{"for": ["nothing"], "about": "Single points, in VASP unless another code is named, on r²SCAN+rVV10 structures that the learned potential PET-MAD searched, at 0 K with static nuclei. One-shot HSE06 is HSE06's energy and levels on r²SCAN+rVV10's orbitals, without self-consistency. r²SCAN+rVV10's adsorption energies of water, with no vibrations, against 10 heats measured on oxides' powders: 39% off on average (our mark is 25%), and 10 are too large in size; the changes between them are 59% off (mark 50%), and 26 of 33 go the right way. This missed our marks. r²SCAN+rVV10's adsorption energies of water and ammonia, with no vibrations, against 6 from thermal desorption off single faces of TiO2 and MgO: 24% off on average (our mark is 25%), and 5 are too large in size; the changes between them are 40% off (mark 50%), and 6 of 6 go the right way. This met our marks. r²SCAN+rVV10's surface energies with water, against 7 measured on powders: 62% off on average (our mark is 25%), and 0 are too large in size; the changes between them are 92% off (mark 50%), and 13 of 17 go the right way. This missed our marks. A search with twice the effort, from another seed, found a lower form, by over 0.02 J/m², in 3 of 34 films with an ending or moved ions that keep their phase. The largest gain was 0.09 J/m², or 8% of their mean surface energy. The records give the forms so found, but a film with no such start may have missed as much."}, {"for": ["1 × (H⁺ taken off on the polarisation's positive face and H⁺ added on its negative one)"], "about": "Single points, in VASP unless another code is named, on r²SCAN+rVV10 structures that the learned potential PET-MAD searched, at 0 K with static nuclei. One-shot HSE06 is HSE06's energy and levels on r²SCAN+rVV10's orbitals, without self-consistency. It hasn't been checked against measurements. A search with twice the effort, from another seed, found a lower form, by over 0.02 J/m², in 3 of 34 films with an ending or moved ions that keep their phase. The largest gain was 0.09 J/m², or 8% of their mean surface energy. The records give the forms so found, but a film with no such start may have missed as much."}], "members": [{"member": "nothing", "note": "A film that we count as having left this phase is 0.04 J/m² lower in r²SCAN+rVV10. Its faces have over 11 μC/cm² of uncancelled charge. The bare film that its change counts from is only metastable, 0.35 J/m² over one that has left the phase, in r²SCAN+rVV10.", "r²SCAN+rVV10": 190.0, "r²SCAN": 163.5, "PBEsol": 143.3, "LDA": 111.5, "one-shot HSE06": 168.9}, {"member": "1 × (H⁺ taken off on the polarisation's positive face and H⁺ added on its negative one)", "note": "The bare film that its change counts from lies on another cut of the crystal, so that change includes rearranging the film from one cut to the other. The bare film that its change counts from is only metastable, 0.35 J/m² over one that has left the phase, in r²SCAN+rVV10.", "r²SCAN+rVV10": 154.5, "r²SCAN": 130.0, "PBEsol": 115.9, "LDA": 86.1, "one-shot HSE06": 140.2}], "agreement": {"margin": 3.0, "all methods": {"on_each_member's_sign": {"agree": 2, "disagree": 0}, "on_each_pair's_order": {"agree": 1, "disagree": 0}}, "r²SCAN against r²SCAN+rVV10": {"on_each_member's_sign": {"agree": 2, "disagree": 0}, "on_each_pair's_order": {"agree": 1, "disagree": 0}, "mean_difference": -25.5, "mean_absolute_difference_as_percent_of_the_mean_size": 14.8, "mean_absolute_difference_in_changes_between_members_as_percent_of_their_mean_size": 5.6}, "PBEsol against r²SCAN+rVV10": {"on_each_member's_sign": {"agree": 2, "disagree": 0}, "on_each_pair's_order": {"agree": 1, "disagree": 0}, "mean_difference": -42.6, "mean_absolute_difference_as_percent_of_the_mean_size": 24.8, "mean_absolute_difference_in_changes_between_members_as_percent_of_their_mean_size": 22.8}, "LDA against r²SCAN+rVV10": {"on_each_member's_sign": {"agree": 2, "disagree": 0}, "on_each_pair's_order": {"agree": 1, "disagree": 0}, "mean_difference": -73.5, "mean_absolute_difference_as_percent_of_the_mean_size": 42.6, "mean_absolute_difference_in_changes_between_members_as_percent_of_their_mean_size": 28.5}, "one-shot HSE06 against r²SCAN+rVV10": {"on_each_member's_sign": {"agree": 2, "disagree": 0}, "on_each_pair's_order": {"agree": 1, "disagree": 0}, "mean_difference": -17.7, "mean_absolute_difference_as_percent_of_the_mean_size": 10.3, "mean_absolute_difference_in_changes_between_members_as_percent_of_their_mean_size": 19.2}}}, {"quantity": "the film's gap, in eV", "methods_and_checks": ["Single points, in VASP unless another code is named, on r²SCAN+rVV10 structures that the learned potential PET-MAD searched, at 0 K with static nuclei. One-shot HSE06 is HSE06's energy and levels on r²SCAN+rVV10's orbitals, without self-consistency. The crystals' ionisation energies in HSE06, one-shot or self-consistent, against 9 from photoemission on oxides and GaN: 7% off on average (our mark is 10%), and 3 are too large in size; the changes between them are 71% off (mark 50%), and 24 of 27 go the right way. This missed our marks. A search with twice the effort, from another seed, found a lower form, by over 0.02 J/m², in 3 of 34 films with an ending or moved ions that keep their phase. The largest gain was 0.09 J/m², or 8% of their mean surface energy. The records give the forms so found, but a film with no such start may have missed as much. With hydrogen on the faces, the levels depend on which of several nearly tied arrangements is lowest. In 33 of our first 94 watered films with several forms, those within 0.1 eV of each other differed by over 0.5 eV in the vacuum's step, and by up to 1.9 eV, or 30% of an ionisation energy. One-shot gaps are wider than self-consistent ones by 10% in TiO2, 32% in CeO2, and within 5% of them in our other compounds that had both."], "members": [{"member": "nothing", "note": "A film that we count as having left this phase is 0.04 J/m² lower in r²SCAN+rVV10. Its faces have over 11 μC/cm² of uncancelled charge. The bare film that its change counts from is only metastable, 0.35 J/m² over one that has left the phase, in r²SCAN+rVV10.", "r²SCAN+rVV10": 3.24, "one-shot HSE06": 4.24}, {"member": "1 × (H⁺ taken off on the polarisation's positive face and H⁺ added on its negative one)", "note": "The bare film that its change counts from lies on another cut of the crystal, so that change includes rearranging the film from one cut to the other. The bare film that its change counts from is only metastable, 0.35 J/m² over one that has left the phase, in r²SCAN+rVV10.", "r²SCAN+rVV10": 4.44, "one-shot HSE06": 5.7}], "agreement": {"margin": 0.05, "one-shot HSE06 against r²SCAN+rVV10": {"on_each_member's_sign": {"agree": 2, "disagree": 0}, "on_each_pair's_order": {"agree": 1, "disagree": 0}, "mean_difference": 1.13, "mean_absolute_difference_as_percent_of_the_mean_size": 29.4, "mean_absolute_difference_in_changes_between_members_as_percent_of_their_mean_size": 21.7}}}, {"quantity": "the vacuum's level beside the polarisation's negative face, over that beside its positive one, in eV", "methods_and_checks": ["Single points, in VASP unless another code is named, on r²SCAN+rVV10 structures that the learned potential PET-MAD searched, at 0 K with static nuclei. One-shot HSE06 is HSE06's energy and levels on r²SCAN+rVV10's orbitals, without self-consistency. It hasn't been checked against measurements. A search with twice the effort, from another seed, found a lower form, by over 0.02 J/m², in 3 of 34 films with an ending or moved ions that keep their phase. The largest gain was 0.09 J/m², or 8% of their mean surface energy. The records give the forms so found, but a film with no such start may have missed as much. With hydrogen on the faces, the levels depend on which of several nearly tied arrangements is lowest. In 33 of our first 94 watered films with several forms, those within 0.1 eV of each other differed by over 0.5 eV in the vacuum's step, and by up to 1.9 eV, or 30% of an ionisation energy."], "members": [{"member": "nothing", "note": "A film that we count as having left this phase is 0.04 J/m² lower in r²SCAN+rVV10. Its faces have over 11 μC/cm² of uncancelled charge. The bare film that its change counts from is only metastable, 0.35 J/m² over one that has left the phase, in r²SCAN+rVV10.", "r²SCAN+rVV10": 2.14, "r²SCAN": 2.14, "PBEsol": 1.96, "LDA": 1.98}, {"member": "1 × (H⁺ taken off on the polarisation's positive face and H⁺ added on its negative one)", "note": "The bare film that its change counts from lies on another cut of the crystal, so that change includes rearranging the film from one cut to the other. The bare film that its change counts from is only metastable, 0.35 J/m² over one that has left the phase, in r²SCAN+rVV10.", "r²SCAN+rVV10": -1.17, "r²SCAN": -1.18, "PBEsol": -1.07, "LDA": -1.03}], "agreement": {"margin": 0.05, "all methods": {"on_each_member's_sign": {"agree": 2, "disagree": 0}, "on_each_pair's_order": {"agree": 1, "disagree": 0}}, "r²SCAN against r²SCAN+rVV10": {"on_each_member's_sign": {"agree": 2, "disagree": 0}, "on_each_pair's_order": {"agree": 1, "disagree": 0}, "mean_difference": -0.005, "mean_absolute_difference_as_percent_of_the_mean_size": 0.3, "mean_absolute_difference_in_changes_between_members_as_percent_of_their_mean_size": 0.3}, "PBEsol against r²SCAN+rVV10": {"on_each_member's_sign": {"agree": 2, "disagree": 0}, "on_each_pair's_order": {"agree": 1, "disagree": 0}, "mean_difference": -0.04, "mean_absolute_difference_as_percent_of_the_mean_size": 8.5, "mean_absolute_difference_in_changes_between_members_as_percent_of_their_mean_size": 8.5}, "LDA against r²SCAN+rVV10": {"on_each_member's_sign": {"agree": 2, "disagree": 0}, "on_each_pair's_order": {"agree": 1, "disagree": 0}, "mean_difference": -0.01, "mean_absolute_difference_as_percent_of_the_mean_size": 9.1, "mean_absolute_difference_in_changes_between_members_as_percent_of_their_mean_size": 9.1}}}, {"quantity": "the polar shift in the film's middle, as a percentage of the crystal's", "methods_and_checks": ["Single points, in VASP unless another code is named, on r²SCAN+rVV10 structures that the learned potential PET-MAD searched, at 0 K with static nuclei. One-shot HSE06 is HSE06's energy and levels on r²SCAN+rVV10's orbitals, without self-consistency. It hasn't been checked against measurements. A search with twice the effort, from another seed, found a lower form, by over 0.02 J/m², in 3 of 34 films with an ending or moved ions that keep their phase. The largest gain was 0.09 J/m², or 8% of their mean surface energy. The records give the forms so found, but a film with no such start may have missed as much. With hydrogen on the faces, the levels depend on which of several nearly tied arrangements is lowest. In 33 of our first 94 watered films with several forms, those within 0.1 eV of each other differed by over 0.5 eV in the vacuum's step, and by up to 1.9 eV, or 30% of an ionisation energy."], "members": [{"member": "nothing", "note": "A film that we count as having left this phase is 0.04 J/m² lower in r²SCAN+rVV10. Its faces have over 11 μC/cm² of uncancelled charge. The bare film that its change counts from is only metastable, 0.35 J/m² over one that has left the phase, in r²SCAN+rVV10.", "r²SCAN+rVV10": 62.0}, {"member": "1 × (H⁺ taken off on the polarisation's positive face and H⁺ added on its negative one)", "note": "The bare film that its change counts from lies on another cut of the crystal, so that change includes rearranging the film from one cut to the other. The bare film that its change counts from is only metastable, 0.35 J/m² over one that has left the phase, in r²SCAN+rVV10.", "r²SCAN+rVV10": 104.0}]}]}